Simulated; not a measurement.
{"formula": "CaTaO2N", "space_group": "Pmc2_1", "property": "relaxed structure and ground state", "method": {"name": "PBEsol", "program": "VASP 6.6.1", "in_general": "The crystal is relaxed with density functional theory in VASP, a plane-wave PAW code, using PBEsol, a GGA functional, with spin. DFT starts from a learned potential's guess (PET-MAD or PET-OMat) where that lies near the starting structure, and from the starting structure too where the guess goes far. A few collinear magnetic orders are tried wherever a moment survives, and the relaxation keeps the starting symmetry unless such an order lowers it. All this is at 0 K, for perfectly ordered crystals, without zero-point energy, spin–orbit coupling, a Hubbard U or long-range dispersion forces. VASP gives the energies, forces and stresses, and our own optimiser moves the atoms and the cell, with the stress corrected for the finite cutoff.", "caveats": ["The real crystal has O and N mixed. This is an ordered model of it."]}, "structure": {"cell": {"a": 7.761, "b": 5.532, "c": 5.648}, "sites": [["Ca", "2a", 0, 0.2353, 0], ["Ca", "2b", 0.5, 0.2598, 0.0875], ["Ta", "4c", 0.2543, 0.2635, 0.5483], ["O", "2a", 0, 0.3325, 0.555], ["O", "2b", 0.5, 0.149, 0.5062], ["O", "4c", 0.2008, 0.0396, 0.2405], ["N", "4c", 0.2975, 0.4638, 0.8213]], "relaxed_in": "PBEsol", "starting_structure": "a calculated one from the Materials Project", "before_relaxation": {"space_group": "Pmc2_1", "cell": {"a": 7.858, "b": 5.597, "c": 5.715}, "sites": [["Ca", "2a", 0, 0.2321, 0], ["Ca", "2b", 0.5, 0.2577, 0.0868], ["Ta", "4c", 0.2541, 0.2654, 0.5494], ["O", "2a", 0, 0.332, 0.5555], ["O", "2b", 0.5, 0.1533, 0.5084], ["O", "4c", 0.202, 0.0376, 0.2414], ["N", "4c", 0.296, 0.4643, 0.8212]]}}, "values": {"volume_Å3_per_atom": 12.12, "density_g_per_cm3": 7.31, "formation_energy_eV_per_atom": -2.502, "band_gap_eV": 1.59, "least_direct_gap_eV": 1.62, "magnetic_order": "none"}, "notes_on_the_results": {"notes": ["Relaxed CaTaO₂N: space group Pmc2_1, 20 atoms in the primitive cell, 12.12 Å³ per atom, 7.31 g/cm³", "Neighbours: Ca1 has 6 O at 2.33 to 2.62 Å and 2 N at 2.82 Å [2 more O at 3.16 to 3.18 Å]. Ca2 has 4 O (1 at 2.31, 1 at 2.44 and 2 at 2.76 Å) and 4 N (2 at 2.45 and 2 at 2.56 Å) [2 more O at 3.30 to 3.34 Å]. Ta has 2 N at 1.93 and 2.01 Å and 4 O at 2.01 to 2.17 Å [TaN₂O₄ octahedron, angles 85 to 96°]. O1 and O2 have 2 Ta at 2.01 to 2.02 Å (141 to 158° apart) and 2 Ca at 2.31 to 2.57 Å. O3 has 2 Ta at 2.04 and 2.17 Å and 3 Ca (1 at 2.33, 1 at 2.62 and 1 at 2.76 Å). N has 2 Ta at 1.93 and 2.01 Å (156° apart) and 3 Ca (1 at 2.45, 1 at 2.56 and 1 at 2.82 Å). The shortest Ca–Ta distance is 3.23 Å, Ta–Ta 3.81 Å and Ca–Ca 3.84 Å.", "Formation energy: −2.502 eV per atom, from fcc Ca (space group Fm-3m), bcc Ta (space group Im-3m), O₂ molecules and N₂ molecules.", "Magnetism: no moments survive from a start with parallel spins.", "Band gap (PBEsol): 1.59 eV, indirect, from the zone-boundary point k = (0.5, 0, 0) to Γ. The least direct gap is 1.62 eV, at Γ. Here k is in the reciprocal axes of the conventional cell."]}, "run_times": {"this_calculation": ["The learned potential PET-MAD, first guess at the structure, which DFT may not use (20 atoms): 10 s on 4 vCPUs (AMD EPYC).", "VASP, PBEsol single point, 2 runs (20 atoms): 78 s (24 k-points, spin-polarised, light settings) and 96 s (96 k-points) on 32 vCPUs (AMD EPYC).", "The learned potential PET-OMat, finite-difference Hessian to precondition DFT's relaxation (20 atoms): 12 s on 4 vCPUs (Intel Xeon).", "VASP, PBEsol relaxation (20 atoms, 24 k-points, 4 steps): 4.7 min on 32 vCPUs (AMD EPYC).", "VASP, PBEsol single point with band energies (20 atoms, 36 k-points, bands at 101 k-points): 3.1 min on 32 vCPUs (AMD EPYC).", "Together these used 5.7 vCPU-hours."]}}